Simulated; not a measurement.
{"formula": "HgIn2Te4", "space_group": "I-42m", "property": "the elastic constants, and the bulk, shear and Young's moduli", "method": {"name": "small strains, starting from the crystal as relaxed in SCAN", "program": "VASP 6.6.1", "run_in": "SCAN", "as_run": ["VASP strained the relaxed crystal, in SCAN."], "in_general": "The cell is strained slightly along each independent direction, its atoms are relaxed, and the elastic constants are read from the stresses, in the ground state's own method and magnetic order. The moduli are Hill's means for a dense polycrystal at 0 K. They say how a perfect crystal gives at first, and nothing of when it yields or breaks. Our DFT code, VASP or ABINIT gives the forces and stresses, and our own scripts fit the constants to them. Outside our DFT code they also relax the atoms, and they correct VASP's stress for its cutoff.", "caveats": ["Two orderings of Hg and In have been reported. This is the one in I-42m, and the one in I-4 is calculated apart."]}, "notes": ["VASP strained the relaxed crystal, in SCAN."], "values": {"bulk_modulus_in_GPa": 28, "shear_modulus_in_GPa": 15, "Young's_modulus_in_GPa": 37}, "structure": {"cell": {"a": 6.233, "c": 12.718}, "sites": [["Hg", "2a", 0, 0, 0], ["In", "4d", 0, 0.5, 0.25], ["Te", "8i", 0.2756, 0.2756, 0.1131]], "relaxed_in": "SCAN", "starting_structure": "a guess, made by ordering Hg and In as in a defect stannite, in the cell of an entry of the Crystallography Open Database"}, "notes_on_the_results": {"notes": ["Elastic constants in GPa (atoms relaxed under strains of about 1%, x along a and y in the plane of a and b): C₁₁ = 40.4, C₁₂ = 25.3, C₁₃ = 20.0, C₃₃ = 38.8, C₄₄ = 18.8, C₆₆ = 24.5.", "A polycrystal, by Hill's mean: bulk modulus 27.7 GPa, shear modulus 14.7 GPa, Young's modulus 37.5 GPa, Poisson's ratio 0.27."]}, "run_times": {"this_calculation": ["The learned potential PET-OMat, finite-difference Hessian to precondition DFT's relaxation, 5 runs (7 atoms): 8 to 14 s each on 4 vCPUs, summing to 61 s.", "VASP, SCAN relaxation in a fixed cell for the elastic constants, 5 runs (7 atoms, 200 k-points): from 2.5 min (2 steps) to 24 min (10 steps) on 16 vCPUs, summing to 91 min.", "Together these used 24 vCPU-hours."]}}